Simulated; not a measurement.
{"formula": "DyAgSi", "space_group": "P-62m", "property": "electric field gradients and quadrupole couplings", "method": {"name": "r²SCAN", "program": "our DFT code", "known_error": "In our tests on 74 crystals, 83 quadrupole couplings of various elements lay typically 10% from the measured ones, and within 25% four times in five, though small ones can be far off."}, "notes": ["The gradients are for atoms at rest. Vzz is the tensor's principal value of largest size. A site's number counts its element's sites in the structure's order.", "In our tests on five metals of lanthanides with 4f in the core, each relaxed in both codes, our DFT code's and VASP's gradients at atoms other than the lanthanide and Pt differed by up to a quarter, and small ones and their asymmetries by more.", "The remaining notes are on the crystal's structure and ground state.", "Dy is calculated as trivalent, with its 4f electrons held in the core, so their moment and levels are left out. Its PAW file is pslibrary's, regenerated with an added f projector that was set by agreement with VASP."], "caution": "Some of these results are doubtful; see the notes after them.", "values": {"sites": {"Dy": {"Vzz_1e21_V_per_m2": null}, "Ag": {"Vzz_1e21_V_per_m2": -1.72, "asymmetry": 0.04, "Vzz_axis": "at right angles to c"}, "Si1": {"Vzz_1e21_V_per_m2": 1.92, "asymmetry": 0.0}, "Si2": {"Vzz_1e21_V_per_m2": -2.72, "asymmetry": 0.0}}}, "structure": {"cell": {"a": 7.018, "c": 4.181}, "sites": [["Dy", "3f", 0.4178, 0, 0], ["Ag", "3g", 0.7498, 0, 0.5], ["Si", "1a", 0, 0, 0], ["Si", "2d", "1/3", "2/3", 0.5]], "relaxed_in": "r²SCAN", "starting_structure": "a calculated one from the Materials Project"}, "ground_state": {"method": "r²SCAN", "program": "our DFT code", "energy_above_hull_meV_per_atom": 0, "magnetic_order_without_4f_moments": "none"}, "notes_on_the_results": {"notes": ["In 10²¹ V/m², Vzz comes out as +7.45 (asymmetry 0.52) at Dy. That isn't given as a value, since the 4f electrons are frozen as a round shell, which leaves out their own gradient.", "Among the atoms of Ag, Vzz lies along 3 different directions.", "By Löwdin's projections, Ag's d orbitals hold 9.72 electrons, and dxy + dx²−y² − (dxz + dyz)/2 − dz² is 0.00, with z along the axis of Vzz. These counts move charge from anions to cations, so they compare only between sites with like neighbours, and to about 0.03 electron. A positive imbalance makes Vzz more positive, but uneven p orbitals, which aren't counted, often outweigh it.", "At Si1 and Si2, a coarser mesh of k-points may change the gradient by up to a quarter, or by 0.04 × 10²¹ V/m² where it is small.", "The remaining notes are on the crystal's structure and ground state.", "Learned potentials relaxed some other structures of this formula and put them higher, and DFT didn't calculate them, so one may still be lower."]}, "run_times": {"this_property": ["Our DFT code, r²SCAN single point with electric field gradients (9 atoms, 2,880 k-points): 19 s on 16 vCPUs (AMD EPYC).", "Our DFT code, r²SCAN single point with electric field gradients (9 atoms, 1,215 k-points): 25 s on 4 vCPUs (AMD EPYC).", "Our DFT code, r²SCAN single point (9 atoms, 588 k-points): 30 s on 4 vCPUs (AMD EPYC).", "Together these used 8.7 vCPU-minutes."]}}